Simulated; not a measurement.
{"formula": "CuMgF6", "space_group": "R-3", "property": "magnetocrystalline anisotropy and orbital moments", "method": {"name": "r²SCAN with spin–orbit coupling, by second variation with a local stand-in for r²SCAN's exchange–correlation kernel in the spins' response", "program": "dft", "known_error": "Our tests hardly cover such a crystal, and so don't give its error."}, "notes": ["These values belong to the calculated collinear order, which may well not be the real one, and another order would have others.", "Orbital moments are means over a site's atoms, within atomic spheres, in second variation, and positive where parallel to the atom's spin.", "The finest k-mesh has 640 points, with 106 empty bands and a smearing of 0.05 eV.", "The anisotropy is for 0 K, and includes the dipolar energy. We haven't tested the orbital moments against measurements.", "The remaining notes are on the crystal's structure and ground state.", "r²SCAN can choose the wrong magnetic order, or give one to a crystal that really has none."], "caution": "Some of these results are doubtful; see the notes after them.", "values": {"anisotropy_constant_MJ_per_m3": 0.22, "anisotropy_energy_meV_per_magnetic_atom": 0.12, "easy_axis": "[1 −0.03 0.27]", "hard_axis": "[1 0.87 −0.28]", "direction_is_clear_of_the_known_error": null, "orbital_moments_μB": {"spins along [1 −0.03 0.27]": {"Cu": 0.012}, "spins along [0.11 1 0.21]": {"Cu": 0.041}}}, "structure": {"cell": {"a": 4.874, "c": 13.169}, "sites": [["Cu", "3a", 0, 0, 0], ["Mg", "3b", 0, 0, 0.5], ["F", "18f", 0.0201, 0.3714, 0.7469]], "relaxed_in": "r²SCAN", "starting_structure": "a calculated one from the Alexandria database"}, "ground_state": {"method": "r²SCAN", "program": "dft", "energy_above_hull_meV_per_atom": 86, "magnetic_order": "antiferromagnetic"}, "notes_on_the_results": {"notes": ["In the calculated order, spins are opposed in 2/3 of the Cu–Cu pairs at 4.87 Å and in 2/3 at 5.21 Å. The real crystal's pattern can be another.", "These values may be far off, even in sign, since it is an insulator whose Cu has 4 of one spin's d orbitals, and 3 of the other's, over 80% full.", "Spin–orbit coupling is added to the collinear state by second variation. In r²SCAN the spin moments within atomic spheres are Cu ±0.60; F ±0.19 and 0.00 μB. Without spin–orbit coupling, and on a rough k-mesh, the gap is about 0.5 eV.", "The easiest direction comes out as [1 −0.03 0.27]. Spins along [0.11 1 0.21] cost 0.122 meV per magnetic atom more, and along [1 0.87 −0.28], the hardest, 0.149. The barrier between the first two is K = 0.217 MJ/m³. In our tests on insulators semilocal functionals have missed by as much as this K, so which direction is easiest is in some doubt. The order has less symmetry than the crystal, and this is for the domain whose spins are reversed by the shortest step along a and kept by that along [110].", "In meV per magnetic atom, the energy along [0.11 1 0.21] less that along [1 −0.03 0.27] is made of +0.116 from spin–orbit coupling in second variation and +0.006 from the dipolar fields of every atom's moment, an anion's too (without a sample's shape). Half the change in each element's spin–orbit energy is Cu +0.106, Mg +0.000, F +0.014. That splits what two elements cause together equally between them, and would add up to the first part if second order were exact.", "The remaining notes are on the crystal's structure and ground state.", "A distortion to a lower symmetry strains the crystal by up to 3.0% and shifts atoms by up to 0.04 Å, which is averaged out in the structure that is given.", "Without a U, the gap in r²SCAN of a compound with moments on an open d shell can be several times too narrow."]}, "run_times": {"this_property": ["r²SCAN single point with force-theorem magnetic anisotropy, 2 runs (16 atoms, 80 k-points, spin-polarised): 34 s and 1.9 min (640-point k-mesh for the non-self-consistent bands) on 16 vCPUs (AMD EPYC).", "pymatgen, Ewald sums of magnetic dipoles: 1 s on 4 vCPUs (AMD EPYC).", "Together these used 40 vCPU-minutes."]}}